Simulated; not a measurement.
{"material": "amorphous SiO₂/largely crystalline HfO₂ with an oxide layer of 50% Ge and 50% Mo", "family": "dipole layers between amorphous silica and largely crystalline hafnia", "design": {"dopant": "Mo", "codopant": "Ge", "share": 50}, "added_cations_1e14_per_cm2": {"Ge": 3.63, "Mo": 3.63}, "method": "Learned potentials made this structure. NEP89 quenched the two films, and PET-MAD relaxed them, and then, with every mass set to 25 u, melted the middle of the stack at 5000 K, held it at 3200 K for 4.5 ps, cooled it to 1400 K in 9 ps and then to 100 K, and relaxed it. r²SCAN at 500 eV (PAW, Γ point, dipole correction) then relaxed it for up to 12 steps, towards 0.12 eV/Å. Atoms tagged 0 stayed where the potentials put them, and those tagged 2 moved as one body. The undoped stacks' and crystalline oxides' values were calculated beforehand in the DFT code, with the same PAW files. A threshold shift is the vacuum step of a blank, which is the same stack with a layer of HfO₂, less this stack's.", "check_against_measurements": "This method missed its check: for six elements, differences between mean shifts were 0.32 V off, where 0.25 was allowed and predicting no change gives 0.44. That supports a large change's direction, and not its size. The other quantities are unchecked. No measured shift was compared for Ge. No measured shift was compared for Mo.", "limits": "There is no silicon channel, gate metal or fixed charge, and the layer was put at the interface by hand. The potentials have no explicit long-range electrostatics. PET-MAD's energies favour large dipoles more than r²SCAN's do, so it probably exaggerates differences between layers. The slab's free faces can set its gap. The melt's height is fixed by an assumed volume for each oxide, which the added thickness mostly repeats.", "note": "This is one small glass. Its step scatters from glass to glass by 0.6 to 1.2 V, depending on the layer, so only the mean of many is a prediction. A state's shares are as the DFT code divides it among the atoms, and another division would give other shares.", "zero_of_the_shifts": "The blank only adds HfO₂ to HfO₂, which should shift nothing, yet its vacuum step lies 0.26 ± 0.05 V from that of the stack with no layer, for an unknown cause. So the zero of these shifts is unsure by about that much, and those from the blank were mostly more negative than the measured ones.", "threshold_shift_of_all_cells_V": {"mean": -0.362, "standard_error": 0.067, "cells": 127, "mean_from_the_stack_with_no_layer": -0.097}, "r2SCAN": {"vacuum_step_hafnia_less_silica_eV": -1.149, "slab_gap_eV": 2.005, "highest_filled_state_shares": {"Si": 0.0, "O": 0.94, "Hf": 0.06, "Ge": 0.0, "Mo": 0.0}, "lowest_empty_state_shares": {"Si": 0.01, "O": 0.36, "Hf": 0.03, "Ge": 0.0, "Mo": 0.6}, "threshold_shift_V": -0.943, "largest_force_left_eV_per_angstrom": 0.028, "dopants": {"Ge": {"effective_coordination_number": 3.98, "oxygen_bond_angstrom": 1.75, "share_of_its_oxygens_on_Si": 0.62, "share_of_its_oxygens_on_Hf": 0.23}, "Mo": {"effective_coordination_number": 3.92, "oxygen_bond_angstrom": 1.795, "share_of_its_oxygens_on_Si": 0.06, "share_of_its_oxygens_on_Hf": 0.65}}, "Si_O_Si_bridges": 43, "oxygens_on_one_Si": 10, "O_O_bonds": 0}, "structure_from_the_learned_potentials": {"cell_angstrom": [10.5, 10.5, 30.0], "elements": "Si O Si Si Si O O O O Si O O Si O O O O O Si O O Si O O Si Si O Si O Si O O O O Si O O Si O Si O O O Si Si O Si Si Si O Si O O O Si O O O O O O O O Si O O O O O Si O O O Hf Hf Hf Hf Hf Hf O Hf O Hf O O O O O Hf Hf O O O O Hf O O O Hf O O O O O Hf O O O O Hf Hf Hf Hf O O O O O O O O Hf O Hf O O O Hf O O O O Hf O O O O Hf O Hf O O Hf O O O Ge O Mo O Mo O O O Ge O Mo O O O Ge O O Mo O O Ge O O O O O", "tags": "1111011000111011111000110010011000100100011110010011110001100100001101111212212111112121222112222111121212112122121122111121122111221122222212221111111111111111111111111111", "positions_angstrom": [[9.722, 8.322, 11.84], [0.341, 9.267, 12.511], [6.963, 8.235, 11.901], [2.203, 7.109, 9.513], [8.864, 7.868, 6.401], [9.799, 1.97, 12.164], [4.079, 6.582, 12.414], [5.533, 2.681, 6.738], [7.373, 4.471, 6.098], [2.384, 2.802, 8.954], [3.426, 9.409, 12.694], [9.05, 3.631, 10.337], [4.396, 5.1, 11.73], [10.433, 10.126, 8.629], [4.699, 10.173, 10.5], [8.713, 1.094, 9.86], [9.571, 8.085, 10.226], [3.037, 1.517, 9.672], [8.219, 7.508, 9.477], [9.747, 3.645, 5.449], [7.304, 3.575, 8.542], [9.928, 2.061, 5.829], [6.968, 6.699, 12.485], [9.821, 6.841, 12.524], [4.35, 5.27, 8.858], [6.373, 3.944, 7.249], [1.165, 3.229, 9.928], [0.784, 9.171, 7.617], [3.167, 4.187, 8.739], [0.16, 3.735, 16.044], [2.951, 4.436, 11.477], [6.188, 0.344, 5.719], [8.029, 0.079, 7.565], [1.421, 7.861, 8.302], [1.447, 4.517, 10.893], [2.064, 2.247, 7.49], [4.922, 0.519, 8.072], [5.693, 2.447, 11.803], [10.311, 8.581, 6.48], [8.949, 4.845, 6.231], [3.718, 6.763, 8.938], [2.348, 7.894, 10.935], [8.331, 8.978, 12.336], [8.526, 4.495, 9.096], [4.548, 0.973, 9.573], [1.906, 10.106, 6.934], [2.13, 1.106, 6.357], [8.672, 2.199, 11.022], [5.07, 1.144, 6.572], [5.334, 5.141, 7.59], [4.719, 10.18, 12.123], [5.864, 9.152, 12.58], [5.369, 2.232, 10.204], [8.118, 5.916, 9.722], [7.746, 10.481, 5.959], [3.649, 1.097, 5.774], [9.071, 6.394, 5.726], [5.138, 5.195, 10.278], [5.264, 3.894, 12.437], [9.815, 1.931, 7.458], [0.899, 1.515, 5.358], [4.944, 1.217, 12.601], [9.45, 4.824, 7.788], [9.256, 0.728, 8.397], [8.181, 7.773, 7.886], [7.981, 8.925, 5.519], [0.468, 5.319, 15.743], [7.284, 2.217, 11.836], [8.751, 1.072, 5.242], [2.989, 7.841, 12.441], [6.947, 8.152, 10.267], [1.286, 5.825, 9.939], [1.759, 9.02, 20.778], [7.048, 9.152, 24.329], [5.272, 7.608, 19.41], [8.798, 6.568, 23.23], [5.295, 1.316, 23.227], [3.56, 4.827, 20.672], [5.295, 6.566, 23.231], [2.071, 6.832, 17.426], [6.935, 4.753, 20.683], [5.228, 3.791, 20.598], [8.885, 2.162, 19.3], [0.32, 0.953, 18.957], [1.794, 10.447, 24.698], [8.404, 9.358, 16.62], [0.05, 5.16, 22.751], [1.831, 3.743, 20.647], [0.047, 9.155, 24.33], [1.795, 6.566, 23.234], [0.043, 10.409, 22.746], [8.866, 1.058, 20.985], [0.071, 6.336, 19.297], [3.544, 10.404, 22.743], [0.046, 3.903, 24.332], [7.047, 2.43, 22.94], [1.794, 2.753, 24.755], [3.518, 6.445, 19.496], [8.823, 7.524, 19.422], [3.645, 8.949, 19.039], [7.126, 0.815, 18.966], [8.797, 8.004, 24.757], [2.039, 9.772, 17.13], [5.295, 10.445, 24.7], [6.973, 10.116, 20.66], [0.047, 7.685, 22.94], [5.46, 6.335, 21.06], [7.129, 5.987, 18.998], [8.794, 10.446, 24.704], [3.604, 10.347, 20.666], [8.797, 1.317, 23.229], [3.546, 9.153, 24.328], [0.15, 10.208, 20.612], [1.796, 8.007, 24.758], [5.294, 0.948, 21.109], [10.448, 8.836, 18.711], [7.048, 10.403, 22.744], [3.545, 7.679, 22.942], [5.286, 8.994, 20.912], [8.752, 6.302, 21.075], [0.103, 2.946, 14.64], [10.396, 10.125, 17.003], [0.046, 2.437, 22.937], [1.708, 2.628, 18.922], [7.378, 3.514, 18.634], [7.047, 7.679, 22.94], [8.793, 5.195, 24.701], [1.763, 7.512, 19.444], [8.89, 9.052, 20.785], [0.093, 8.172, 15.671], [5.296, 2.753, 24.754], [3.542, 5.152, 22.748], [10.482, 4.882, 20.681], [3.178, 4.165, 18.478], [7.044, 5.153, 22.746], [3.545, 2.43, 22.94], [5.294, 5.194, 24.704], [3.545, 3.901, 24.331], [8.798, 2.754, 24.757], [1.793, 1.318, 23.226], [10.379, 3.529, 19.098], [5.296, 8.004, 24.754], [7.046, 3.901, 24.329], [1.796, 5.196, 24.711], [8.51, 4.309, 13.206], [3.456, 5.054, 15.749], [0.868, 8.994, 14.193], [8.421, 6.506, 14.88], [7.71, 4.852, 17.436], [9.08, 3.915, 16.606], [7.215, 0.094, 17.159], [0.568, 4.504, 12.227], [4.919, 6.718, 17.453], [5.408, 9.841, 17.3], [8.413, 6.035, 13.208], [6.455, 4.81, 16.349], [3.446, 5.686, 17.306], [1.716, 6.272, 21.149], [1.178, 2.942, 16.983], [2.022, 7.698, 13.769], [10.032, 3.422, 13.089], [1.844, 1.045, 21.087], [3.324, 1.125, 18.855], [3.632, 0.014, 17.398], [3.751, 1.09, 16.112], [8.676, 3.711, 20.835], [9.828, 6.63, 15.902], [8.986, 1.103, 17.384], [6.809, 1.105, 15.893], [0.593, 10.46, 15.08], [7.066, 8.613, 19.099], [8.849, 6.522, 17.379]]}, "structure_after_r2SCAN": {"cell_angstrom": [10.5, 10.5, 30.0], "elements": "Si O Si Si Si O O O O Si O O Si O O O O O Si O O Si O O Si Si O Si O Si O O O O Si O O Si O Si O O O Si Si O Si Si Si O Si O O O Si O O O O O O O O Si O O O O O Si O O O Hf Hf Hf Hf Hf Hf O Hf O Hf O O O O O Hf Hf O O O O Hf O O O Hf O O O O O Hf O O O O Hf Hf Hf Hf O O O O O O O O Hf O Hf O O O Hf O O O O Hf O O O O Hf O Hf O O Hf O O O Ge O Mo O Mo O O O Ge O Mo O O O Ge O O Mo O O Ge O O O O O", "tags": "1111011000111011111000110010011000100100011110010011110001100100001101111212212111112121222112222111121212112122121122111121122111221122222212221111111111111111111111111111", "positions_angstrom": [[9.833, 8.254, 11.857], [0.46, 9.156, 12.58], [7.08, 8.176, 11.958], [2.214, 7.114, 9.51], [8.864, 7.868, 6.401], [9.878, 1.914, 12.109], [4.234, 6.554, 12.332], [5.533, 2.681, 6.738], [7.373, 4.471, 6.098], [2.384, 2.802, 8.954], [3.54, 9.335, 12.716], [9.074, 3.628, 10.335], [4.478, 5.05, 11.698], [10.433, 10.126, 8.629], [4.716, 10.144, 10.509], [8.705, 1.095, 9.851], [9.641, 8.074, 10.231], [3.07, 1.536, 9.682], [8.278, 7.504, 9.485], [9.747, 3.645, 5.449], [7.304, 3.575, 8.542], [9.928, 2.061, 5.829], [7.103, 6.646, 12.569], [9.932, 6.743, 12.457], [4.35, 5.27, 8.858], [6.373, 3.944, 7.249], [1.18, 3.234, 9.935], [0.784, 9.171, 7.617], [3.167, 4.187, 8.739], [0.572, 3.532, 15.932], [3.014, 4.431, 11.455], [6.188, 0.344, 5.719], [8.029, 0.079, 7.565], [1.421, 7.861, 8.302], [1.499, 4.511, 10.901], [2.064, 2.247, 7.49], [4.922, 0.519, 8.072], [5.762, 2.396, 11.815], [10.311, 8.581, 6.48], [8.949, 4.845, 6.231], [3.718, 6.763, 8.938], [2.427, 7.9, 10.918], [8.454, 8.903, 12.392], [8.533, 4.489, 9.097], [4.567, 0.951, 9.585], [1.906, 10.106, 6.934], [2.13, 1.106, 6.357], [8.717, 2.193, 11.018], [5.07, 1.144, 6.572], [5.334, 5.141, 7.59], [4.811, 10.131, 12.129], [5.979, 9.128, 12.584], [5.432, 2.173, 10.223], [8.16, 5.914, 9.729], [7.746, 10.481, 5.959], [3.649, 1.097, 5.774], [9.071, 6.394, 5.726], [5.191, 5.15, 10.237], [5.324, 3.85, 12.416], [9.815, 1.931, 7.458], [0.899, 1.515, 5.358], [5.034, 1.162, 12.618], [9.45, 4.824, 7.788], [9.256, 0.728, 8.397], [8.181, 7.773, 7.886], [7.981, 8.925, 5.519], [0.803, 5.119, 15.582], [7.354, 2.203, 11.868], [8.751, 1.072, 5.242], [3.124, 7.777, 12.391], [7.028, 8.127, 10.325], [1.311, 5.834, 9.972], [2.304, 8.593, 20.739], [7.605, 8.704, 24.326], [5.812, 7.21, 19.402], [9.355, 6.12, 23.228], [5.852, 0.869, 23.225], [4.128, 4.428, 20.657], [5.853, 6.118, 23.229], [2.578, 6.433, 17.406], [7.484, 4.35, 20.69], [5.783, 3.379, 20.593], [9.428, 1.801, 19.318], [0.926, 0.595, 18.907], [2.352, 9.999, 24.696], [8.868, 9.118, 16.643], [0.608, 4.712, 22.748], [2.41, 3.332, 20.526], [0.604, 8.707, 24.327], [2.353, 6.119, 23.232], [0.6, 9.961, 22.743], [9.449, 0.652, 20.972], [0.601, 5.955, 19.292], [4.102, 9.956, 22.741], [0.604, 3.455, 24.329], [7.605, 1.982, 22.937], [2.351, 2.305, 24.753], [4.064, 6.047, 19.466], [9.359, 7.162, 19.45], [4.208, 8.589, 19.002], [7.645, 0.459, 18.995], [9.355, 7.556, 24.754], [2.546, 9.385, 17.108], [5.853, 9.997, 24.698], [7.5, 9.704, 20.66], [0.605, 7.237, 22.937], [5.988, 5.908, 21.065], [7.608, 5.63, 19.019], [9.352, 9.998, 24.702], [4.134, 9.947, 20.659], [9.355, 0.869, 23.227], [4.104, 8.705, 24.326], [0.713, 9.827, 20.597], [2.353, 7.559, 24.756], [5.835, 0.527, 21.096], [10.946, 8.485, 18.728], [7.606, 9.955, 22.742], [4.103, 7.231, 22.94], [5.811, 8.573, 20.913], [9.296, 5.883, 21.067], [0.404, 2.734, 14.539], [10.871, 9.848, 17.075], [0.603, 1.989, 22.934], [2.254, 2.347, 18.731], [7.905, 3.148, 18.667], [7.605, 7.232, 22.938], [9.351, 4.747, 24.699], [2.3, 7.096, 19.42], [9.435, 8.647, 20.818], [0.462, 7.937, 15.694], [5.854, 2.305, 24.751], [4.1, 4.704, 22.746], [11.042, 4.48, 20.666], [3.783, 3.796, 18.355], [7.601, 4.706, 22.743], [4.103, 1.982, 22.938], [5.852, 4.746, 24.701], [4.102, 3.453, 24.329], [9.355, 2.306, 24.755], [2.351, 0.871, 23.223], [10.916, 3.164, 19.063], [5.854, 7.556, 24.752], [7.604, 3.453, 24.327], [2.353, 4.748, 24.708], [8.672, 4.223, 13.301], [3.965, 4.802, 15.647], [1.098, 8.824, 14.206], [8.703, 6.441, 14.899], [8.175, 4.506, 17.478], [9.536, 3.647, 16.584], [7.675, -0.154, 17.168], [0.656, 4.449, 12.251], [5.436, 6.423, 17.41], [5.938, 9.531, 17.254], [8.572, 5.956, 13.236], [6.89, 4.46, 16.423], [3.997, 5.352, 17.235], [2.273, 5.837, 21.13], [1.648, 2.788, 16.846], [2.194, 7.528, 13.708], [10.172, 3.311, 13.094], [2.384, 0.579, 21.129], [3.804, 0.754, 18.846], [4.12, -0.351, 17.392], [4.201, 0.773, 16.142], [9.239, 3.313, 20.852], [10.157, 6.408, 15.859], [9.505, 0.844, 17.42], [7.32, 0.949, 15.961], [0.994, 10.262, 15.156], [7.596, 8.233, 19.122], [9.302, 6.198, 17.391]]}, "run_times": ["melt and quench of 2 cells with the learned potential PET-MAD, 64 runs (172 atoms): 2,213 to 8,244 s each on 4 vCPUs (AMD EPYC, Intel Xeon).", "r²SCAN relaxation, 128 runs (172 atoms): 115 to 1,035 s each on 16 vCPUs (AMD EPYC, Intel Xeon).", "HSE06 single point, 4 runs (172 atoms): 483 to 725 s each on 16 vCPUs (AMD EPYC, Intel Xeon)."]}